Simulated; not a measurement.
{"formula": "Rb2Ag(CO3)2", "space_group": "C2/m", "property": "relaxed structure and formation energy", "method": {"name": "r²SCAN", "program": "dft", "known_error": "On oxides and halides in our tests, it missed measured formation enthalpies by 0.07 eV per atom and volumes by 1% on average. Its competing phases and elements may have used any of our builds. Put on one zero, their energies agreed within 0.13 meV per atom in nine of ten, but about one magnetic run in fifty ended in another state."}, "notes": ["A learned potential took the relaxation's first steps, and DFT finished it. No distortion of lower symmetry was looked for, except any that an order of spins or orbitals brings, so the crystal may be unstable against one.", "The hull is built from a list of measured and predicted phases of these elements, in the same method. Most of those were relaxed by a learned potential and then loosely by DFT, which in a few left the potential's cell as it was.", "In our tests the cohesive energies of 22 transition metals missed by 0.4 eV per atom on average, and a compound carries its elements' errors in proportion.", "A label such as O1 counts that element's sites, in the structure's order.", "The formation energy is relative to bcc Rb, fcc Ag, graphite and O₂ molecules.", "Our list of phases has no other structure of this formula, so none was compared.", "Its gap is called direct or indirect in the zone of the magnetic cell, which is twice as large as the crystal's primitive cell and folds its bands.", "r²SCAN can choose the wrong magnetic order, or give one to a crystal that really has none."], "caution": "Some of these results are doubtful; see the notes after them.", "structure": {"cell": {"a": 11.507, "b": 5.131, "c": 6.556, "beta": 114.81}, "sites": [["Rb", "4i", 0.1888, 0, 0.6918], ["Ag", "2a", 0, 0, 0], ["C", "4i", 0.4928, 0, 0.2204], ["O", "4i", 0.3733, 0, 0.1442], ["O", "8j", 0.0606, 0.2857, 0.2648]], "relaxed_in": "r²SCAN", "before_relaxation": {"source": "a calculated one from the Alexandria database", "space_group": "C2/m", "cell": {"a": 11.984, "b": 5.21, "c": 6.773, "beta": 116.93}, "sites": [["Rb", "4i", 0.1907, 0, 0.6964], ["Ag", "2a", 0, 0, 0], ["C", "4i", 0.4978, 0, 0.2233], ["O", "4i", 0.3803, 0, 0.1513], ["O", "8j", 0.0649, 0.2876, 0.2658]]}}, "values": {"formation_energy_eV_per_atom": -1.494, "energy_above_hull_meV_per_atom": 0, "cohesive_energy_eV_per_atom": 4.82, "band_gap_eV": 0.46, "gap_is_direct": false, "least_direct_gap_eV": 0.47, "density_g_per_cm3": 3.77, "volume_Å3_per_atom": 15.97, "magnetic_order": "antiferromagnetic", "kind_of_order_is_decided_in_this_method": true, "net_moment_μB_per_formula_unit": 0.0, "dimensions_of_bonding": 3, "is_polar": false, "nearest_neighbours_Å": {"C–O": 1.25, "Ag–O": 2.15, "Rb–O": 2.83}, "neighbours": {"Rb": "9 O at 2.83 to 3.34 Å", "Ag": "4 O at 2.15 Å [AgO₄ square, angles 86 to 94°]", "C": "3 O (1 at 1.25 and 2 at 1.31 Å)", "O1": "1 C at 1.25 Å and 3 Rb (1 at 2.83 and 2 at 2.98 Å)", "O2": "1 C at 1.31 Å, 1 Ag at 2.15 Å (C–O–Ag 116°) and 3 Rb (1 at 2.95, 1 at 2.99 and 1 at 3.34 Å)"}, "shortest_distances_of_other_pairs_Å": {"Rb–C": 3.46, "Rb–Ag": 3.53}, "lowest_mixture_of_other_formulas": [{"formula": "RbAgCO3", "space_group": "Ibca", "share_of_atoms": 0.545, "formation_energy_eV_per_atom": -1.409, "structure_is_by_analogy": true}, {"formula": "Rb2C2O5", "space_group": "P2_1", "share_of_atoms": 0.409, "formation_energy_eV_per_atom": -1.755, "structure_is_from": "our own calculations"}, {"formula": "O2", "space_group": "C2/m", "share_of_atoms": 0.045, "formation_energy_eV_per_atom": -0.028, "structure_is_from": "the Materials Project"}], "energy_above_that_mixture_meV_per_atom": -7}, "notes_on_the_results": {"notes": ["Through its 4 O, Ag shares corners with 4 C. Through its 3 O, C shares corners with 2 Ag. That count leaves out Rb.", "In r²SCAN, a gap as narrow as this crystal's is often half the real one, or less."]}, "run_times": {"relaxation_and_ground_state": ["The learned potential PET-MAD, first guess at the structure, which DFT may not use (11 atoms): 12 s on 4 vCPUs (AMD EPYC).", "r²SCAN single point, 6 runs (11 atoms): from 6 s (60 k-points, spin-polarised) to 20 s (120 k-points, spin-polarised, light settings) on 4 vCPUs, summing to 73 s.", "r²SCAN single point, 9 runs: from 4 s (22 atoms, 60 k-points, spin-polarised, light settings) to 90 s (22 atoms, 288 k-points, spin-polarised) on 16 vCPUs, summing to 3.5 min.", "r²SCAN relaxation, 4 runs (spin-polarised): from 16 s (22 atoms, 60 k-points, 4 steps) to 45 s (11 atoms, 240 k-points, 6 steps) on 16 vCPUs (Intel Xeon), summing to 1.8 min.", "r²SCAN single point with band energies, 3 runs (22 atoms, 288 k-points, spin-polarised): from 41 s (bands at 105 k-points) to 85 s (bands at 214 k-points) on 16 vCPUs, summing to 3.4 min.", "Together these used 2.4 vCPU-hours."]}}